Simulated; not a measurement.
{"formula": "Ca4LaGa5", "space_group": "P4/mmm", "property": "electric field gradients and quadrupole couplings", "method": {"name": "r²SCAN", "program": "dft", "known_error": "In our tests on 74 crystals, 83 quadrupole couplings of various elements lay typically 10% from the measured ones, and within 25% four times in five, though small ones can be far off."}, "caution": "Some of these results are doubtful; see the notes after them.", "values": {"sites": null}, "structure": {"cell": {"a": 3.675, "c": 18.364}, "sites": [["Ca", "2g", 0, 0, 0.2053], ["Ca", "2g", 0, 0, 0.4014], ["La", "1a", 0, 0, 0], ["Ga", "1d", 0.5, 0.5, 0.5], ["Ga", "2h", 0.5, 0.5, 0.1067], ["Ga", "2h", 0.5, 0.5, 0.3023]], "relaxed_in": "r²SCAN", "starting_structure": "a calculated one from the Alexandria database"}, "ground_state": {"method": "r²SCAN", "program": "dft", "energy_above_hull_meV_per_atom": 81, "magnetic_order": "none"}, "notes_on_the_results": {"notes": ["The gradients are for atoms at rest. Vzz is the tensor's principal value of largest size, in 10²¹ V/m², and η its asymmetry. C_Q is the size of eQVzz/h, for ⁶⁹Ga, which has spin 3/2 and Q = +171 mb (Stone, IAEA, INDC(NDS)-0833, 2021). A site's number counts its element's sites in the structure's order. None is given as a value, since a gradient at Ga didn't settle.", "The gradient at Ga1 didn't settle, since its Vzz of about +0.18 changes by 0.09 on a coarser mesh of k-points.", "The gradient at Ga2 didn't settle, since its Vzz of about −0.12 changes by 0.08 on a coarser mesh of k-points.", "The gradient at Ga3 didn't settle, since its Vzz of about +0.06 changes by 0.15 on a coarser mesh of k-points.", "Vzz at other sites: Ca1 +0.05, Ca2 +0.05, La −1.52.", "At another element's site that isn't called unsure, a coarser mesh of k-points may change the gradient by up to a quarter, or by 0.04 × 10²¹ V/m² where it is small."]}, "run_times": {"this_property": ["r²SCAN single point with electric field gradients, 2 runs (10 atoms): 11 s (864 k-points) and 20 s (1,536 k-points) on 16 vCPUs (AMD EPYC)."]}}